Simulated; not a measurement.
{"formula": "BaMgTe2", "space_group": "Pnma", "property": "point defect", "of": {"defect": "interstitial Te"}, "method": {"name": "HSE06 supercell at one k-point, with the atoms held where r²SCAN+rVV10 left them after a search in PBEsol, and corrected for its size", "program": "VASP 6.6.1, with our DFT code for the band gap and the permittivities, and pydefect 0.10.1 for the correction"}, "notes": ["Charges from 0 to −2 were calculated, in a supercell of 64 atoms whose images lie 12.2 Å apart. There, at one mean-value k-point, away from Γ, VASP relaxed nine defect structures with PBEsol, and then, with r²SCAN+rVV10, the best at each charge that the defect held. A relaxation stops, often at its first step in the second functional, once it is predicted to gain under 4 meV more in the first or 8 meV in the second, and that gain is counted. One that runs out of steps may have up to 50 meV left. The size correction (after Kumagai and Oba) uses a static permittivity of 11 to 25 by axis.", "Only its likeliest places were calculated, so a lower one may have been missed. Only the nearest neighbours are listed, so longer bonds may be left out.", "The remaining notes are on the crystal's structure and ground state.", "The gap in r²SCAN+rVV10 is typically 20 to 30% too narrow, by our tests.", "With spin–orbit coupling a gap in r²SCAN+rVV10 is usually too narrow, so it needn't be nearer the real one than the gap without."], "structure": {"cell": {"a": 8.009, "b": 4.632, "c": 14.987}, "sites": [["Ba", "4c", 0.1248, 0.25, 0.1408], ["Mg", "4c", 0.4112, 0.25, 0.8927], ["Te", "4c", 0.1259, 0.25, 0.7535], ["Te", "4c", 0.2201, 0.25, 0.4765]], "relaxed_in": "r²SCAN+rVV10", "starting_structure": "a calculated one from the Alexandria database"}, "values": {"host_band_gap_eV": 1.95, "stable_charges": [0, -2], "further_charges_may_be_stable": true, "transition_levels": [{"charges": "0/-2", "above_valence_band_eV": 1.65, "below_conduction_band_eV": 0.3}]}, "ground_state": {"method": "r²SCAN+rVV10", "program": "our DFT code", "energy_above_hull_meV_per_atom": 37, "magnetic_order": "none"}, "notes_on_the_results": {"notes": ["VASP then ran HSE06 on four of the defect's structures and on the perfect cell, with the atoms held. Those are the states that were stable in r²SCAN or might become so, and the hybrid hasn't tested any other charge. The valence-band top is the perfect cell's highest level, moved by r²SCAN's step from its k-point to the true top, and the gap of 1.9 eV is HSE06's by our DFT code. These values leave out spin–orbit coupling, which narrows the ground state's gap by 0.12 eV.", "As the Fermi level rises through the gap, the defect's charge goes from 0 to −2. (0/−2) lies 1.65 eV above the valence-band top and 0.30 eV below the conduction-band bottom. It takes more than one electron at once, but there the charge −1 lies 0.05 eV higher, so near that a negative U isn't shown. No positive state was found to be stable in the gap.", "Counting from the valence-band top, the study from r²SCAN+rVV10's energies, in the same gap, has (0/−1) at 1.63 eV; (−1/−2) at 1.70 eV.", "At a charge of −2, it has 3 Mg at 2.66 to 2.92 Å and 2 Ba at 3.26 Å, and one Te atom has moved 1.1 Å away from it. At a charge of 0, it has 1 Te at 2.76 Å and 2 Ba at 3.27 Å, and one Te atom has moved 1.0 Å away from it.", "No run was made at a positive charge, since the search stops where PBEsol shows no level of the defect's own for more holes, so such a state isn't ruled out."], "on_the_method": {"known_error": "This sort of defect wasn't checked systematically, but donors' levels deeper than 0.1 eV were 0.3 eV from measured ones on average, and anion vacancies' 0.5 eV."}}, "run_times": {"this_property": ["Our DFT code, r²SCAN single point, 2 runs (16 atoms): 25 s (24 k-points) and 34 s (72 k-points) on 4 vCPUs (Intel Xeon).", "Our DFT code, r²SCAN single point with band energies (16 atoms, 24 k-points, bands at 86 k-points): 40 s on 4 vCPUs (Intel Xeon 6975P-C).", "Our DFT code, r²SCAN single point with band energies (16 atoms, 24 k-points, bands at 7 k-points): 5 s on 16 vCPUs (AMD EPYC).", "Our DFT code, HSE06 single point (16 atoms, 30 k-points): 90 s on 32 vCPUs (AMD EPYC).", "Our DFT code, r²SCAN single point with band energies (16 atoms, 32 k-points, bands at 4 k-points): 21 s on 4 vCPUs (AMD EPYC).", "Our DFT code, r²SCAN DFPT Γ-point phonons, permittivity and Born charges with their ground state (16 atoms, 30 k-points, further k-points of its own for the field's response): 86 s on 16 vCPUs (AMD EPYC).", "pydefect, finite-size charge corrections, 16 runs: 2 to 4 s each on 4 vCPUs, summing to 43 s.", "Its runs, timed or not, include those on the perfect crystal, and the semilocal search for the defect's structures."]}}